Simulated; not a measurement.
{"formula": "Cs5Mn2S6", "space_group": "C2/c", "property": "orbital make-up of the electronic states", "method": {"name": "r²SCAN+rVV10, with Löwdin's projections of the states", "program": "our DFT code", "known_error": "In our tests on 61 crystals, our DFT code and VASP agreed within 0.05 eV on a centre and 1 point on a share nine times in ten, but another choice of orbitals often changes a share by 10 to 60% of itself, and typically moves a centre by 0.1 eV, or by 0.3 for an early metal's d and 0.7 for a metal's p."}, "notes": ["Our DFT code projects the states on free atoms' orbitals, made orthogonal by Löwdin's method, and our own script averages over energy, so counts and shares are approximate.", "A shell's centre is the mean energy of the middle 80% of its filled states, over all its element's atoms, and its marks are the means around their 10% and 90% points. Its count includes its share of the bonds, so a formally empty shell has one too.", "Energies are from the Fermi level, and states are counted down to −12 eV, or −17 for Cs 5p and S 3p. A shell may have gaps between its marks, so its centre is a mean and needn't be a level. Weight in a distant band can pull a mark far out, and the centre too.", "Densities of states are of both spins, and are converged to about 5%, except beside narrow peaks and in dips. Those at the Fermi level are averaged over about 0.1 eV, so beside a steep edge they take in its tail.", "The empty d shell of Cs isn't projected on, though those of Ca, Sr and Ba are. So the other atoms' figures take in part of that weight, and can read up to about a fifth higher than they would beside one of those three.", "The rest of the states lies in shells that aren't named, such as most elements' outer s, or in no orbital, as between the atoms. Most metals' empty p shells aren't projected on, so their neighbours' counts and shares take in part of that weight.", "These states are calculated without spin–orbit coupling, which would split Cs 5p.", "The remaining notes are on the crystal's structure and ground state.", "r²SCAN+rVV10 can give a metal moments that are too large, or that the real one lacks, and can choose the wrong order."], "caution": "The crystal's structure or ground state is in some doubt; see the notes after the results.", "structure": {"cell": {"a": 13.343, "b": 7.138, "c": 18.615, "beta": 101.85}, "sites": [["Cs", "4e", 0, 0.0043, 0.25], ["Cs", "8f", 0.0415, 0.2505, 0.9944], ["Cs", "8f", 0.1721, 0.5424, 0.6979], ["Mn", "8f", 0.2287, 0.3525, 0.4275], ["S", "8f", 0.0827, 0.4319, 0.3583], ["S", "8f", 0.1607, 0.0473, 0.6365], ["S", "8f", 0.2277, 0.0429, 0.4558]], "relaxed_in": "r²SCAN+rVV10", "starting_structure": "a calculated one from the Alexandria database"}, "values": {"filled_shells": {"Cs 5p": {"electrons_per_atom": 6.0, "centre_eV": -8.79, "lower_mark_eV": -9.3, "upper_mark_eV": -8.4}, "Mn 3d": {"electrons_per_atom": 5.4, "centre_eV": -2.97, "lower_mark_eV": -4.2, "upper_mark_eV": -0.7}, "S 3p": {"electrons_per_atom": 5.0, "centre_eV": -2.37, "lower_mark_eV": -4.0, "upper_mark_eV": -0.9}}, "states_at_the_fermi_level_per_eV_per_atom": 0.64, "mean_states_per_eV_per_atom_in_ranges_from_the_fermi_level": {"−1.5 to 0 eV": 0.58, "−0.3 to 0 eV": 0.26, "0 to 0.3 eV": 0.25, "0 to 1.5 eV": 0.15}, "shares_at_the_fermi_level_percent": {"S 3p": 60, "Mn 3d": 34, "the rest": 6}, "states_at_the_fermi_level_per_eV_per_atom_of_its_element": {"Mn 3d": 1.42, "S 3p": 0.82}}, "ground_state": {"method": "r²SCAN+rVV10", "program": "our DFT code", "energy_above_hull_meV_per_atom": 68, "magnetic_order": "antiferromagnetic", "kind_of_order_is_decided_in_this_method": false}, "notes_on_the_results": {"notes": ["Within 1.5 eV of the Fermi level the density of states, per eV and atom and averaged over about 0.1 eV, is highest (1.15) at −1.45 eV. It stays above half of that from −1.63 to −1.02 eV, which reaches beyond those 1.5 eV. Within 1.5 eV of the Fermi level it is lowest (0.000) at +1.30 eV.", "The remaining notes are on the crystal's structure and ground state.", "The crystal's relaxation moved far from the starting structure.", "Started from a learned potential's guess instead, DFT relaxes the crystal into another form, with space group P1 and 33.22 Å³ per atom, which is 8 meV per atom lower, and which the energy above the hull doesn't count.", "The magnetic order is undecided, since a start with parallel spins from this structure ends lower.", "Relaxed from the crystal's structure, a start with parallel spins ends as low or lower, so the magnetic order is in doubt.", "The ground state's Fermi level lies about 0.1 eV below a gap of about 0.4 eV, with 4 holes between them for every 52 atoms."]}, "run_times": {"this_property": ["Our DFT code, r²SCAN+rVV10 single point with density of states (52 atoms, 45 k-points, 216-point k-mesh for the density of states, spin-polarised): 58 min on 16 vCPUs (Intel Xeon)."]}}